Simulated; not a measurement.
{"material": "Pnma LaLuO₃(100) on monolayer WSe₂", "what": "A dielectric film's permittivity, and the inverse capacitance of its ideal interface, calculated in r²SCAN+rVV10", "check_against_measurements": "The interface capacitance from this method failed its check against measurements, so it is only an ideal, abrupt interface's and shouldn't be taken for a real device's. On six measured capacitors it did worse than guessing, being about 60 m²/F too low for two of amorphous Al₂O₃, for which sapphire stood in, and from 7 too low to 9 too high for the others. The permittivities were far better than guessing, but also missed the bars that were set beforehand: the static one through a few crystals with soft modes, and the electronic one narrowly.", "cell": {"method": "Both lattices are from r²SCAN+rVV10 in VASP, and the channel is strained to fit the film. This is the pair's smallest fit, whose faces needn't be those that would grow. The learned potential PET-MAD, with D3's dispersion, relaxed 32 placings and chose the endings and how the two lie, on a thicker channel that was then cut to one layer. r²SCAN+rVV10 in our DFT code then relaxed the stack to 0.01 eV/Å, within any symmetry that it nearly had, and with the channel's furthest plane of atoms held where that potential left it. The DFT runs have no spin. It wasn't searched for unstable modes, and nothing tests whether the two would react.", "film": {"bulk_lattice_lengths_A": [5.956, 8.295, 5.778], "atoms": 180, "thickness_between_outer_atoms_A": 25.7, "plane_at_the_interface_before_relaxing": "4 O"}, "channel": {"bulk_lattice_lengths_A": [3.299, 3.299, 13.083], "atoms": 30, "thickness_between_outer_atoms_A": 3.4, "plane_at_the_interface_before_relaxing": "10 Se", "strain_in_the_plane": "+1.1% and +0.6%"}, "shortest_distance_across": "3.03 Å, from the channel's Se to the film's O"}, "warnings": ["The film meets the channel with a bare cut of its crystal, whose atoms lack neighbours. A real, passivated face may lie further off, and each Å of vacuum adds 11.3 m²/F."], "definitions": "The permittivity is along the film's normal. For a film of thickness t, 1/C per area is t/(ε ε₀) plus this one interface's inverse capacitance, and a capacitor's other interface adds its own. t counts from where the film would begin if all its atoms had the density of its middle, and each Å by which that plane is moved into the film adds 11.29/ε m²/F. A negative value only means that the film acts thinner than t. The added oxide thickness is the same quantity in Å of SiO₂. The channel's quantum capacitance is left out, and is a further term in series, which can be far larger. Here t counts from 1.88 Å above the channel's highest atom. Our DFT code's own output counts t from the input's dielectric_boundary, midway between the two sides, so it prints another value.", "with_relaxed_ions": {"method": "r²SCAN+rVV10, with electrons drawn in by a charged sheet over the film. The ions relax in its field, at 0 K, with the film free along its normal and in shear but clamped in its plane. Constant forces cancel those that the first relaxation left.", "program": "our DFT code", "no_value": "It ran out of memory."}, "with_frozen_ions": {"method": "r²SCAN+rVV10, on 6×3 k-points with 0.026 eV of Fermi–Dirac smearing. A charged sheet over the film draws in 3×10¹² electrons per cm², and the values come from a straight line through the potential's change in the film. The ions are frozen.", "program": "Our DFT code (PAW, 500 eV)", "known_error": "The permittivity was 5% too high on average, against 36 measured crystals. This inverse capacitance wasn't compared with measurements. A k-mesh twice as fine moved it by up to 0.3 m²/F on ten electrodes. VASP repeated it within 0.5 on five of the six stacks that had a value in both codes.", "errors_from_the_lines_bend_and_any_leak_alone": {"permittivity": 0.002, "inverse_capacitance_m2_per_F": 0.02}, "electronic_permittivity": 4.44, "inverse_interface_capacitance_m2_per_F": 6.9, "added_oxide_thickness_A": 2.4}, "bulk_crystal": {"method": "The dielectric response of the film's bulk crystal in r²SCAN+rVV10, along the film's normal, at 0 K and in a fixed cell", "program": "our DFT code", "known_error": "Against measurements, the electronic value was 5% too high on average (41 crystals). The static one was a median of 5% off (43), but up to 60% too high where a mode is soft, and over three times too high in rutile.", "warnings": ["Some of these results are doubtful; see the notes after them."], "pressure_at_this_lattice_GPa": 2.5, "static_permittivity": 25.0, "electronic_permittivity": 4.44, "notes_on_the_results": {"warnings": ["The static dielectric tensor may be off by 0.1% because a polar mode is soft. Rerun with .accuracy('high') and without any SCF tolerance, then compare the two tensors."]}}, "structure": {"about": "As relaxed above. The first 180 atoms are the film's.", "cell_in_the_plane_A": [[5.778, 0.0], [0.0, 16.59]], "symbols": "O O La O Lu Lu O La O O O O La O Lu Lu O La O O O O La O Lu Lu O La O O O O La O Lu Lu O La O O O O La O Lu Lu O La O O O O La O Lu Lu O La O O O O La O Lu Lu O La O O O O La O Lu Lu O La O O O O La O Lu Lu O La O O O O La O Lu Lu O La O O O O La O Lu Lu O La O O O O La O Lu Lu O La O O O O La O Lu Lu O La O O O O La O Lu Lu O La O O O O La O Lu Lu O La O O O O La O Lu Lu O La O O O O La O Lu Lu O La O O O O La O Lu Lu O La O O Se W Se Se W Se Se W Se Se W Se Se W Se Se W Se Se W Se Se W Se Se W Se Se W Se", "positions_A": "3.69 4.05 37.65; 3.69 0.18 37.65; 2.97 6.26 37.00; 0.61 2.12 37.17; 5.63 0.14 36.76; 5.63 4.09 36.76; 5.28 6.26 36.66; 2.85 2.12 36.66; 1.67 4.73 35.61; 1.67 7.80 35.61; 4.71 3.70 34.93; 4.71 0.53 34.93; 0.14 6.26 34.16; 2.19 2.12 34.17; 2.87 0.06 33.85; 2.87 4.17 33.85; 3.57 6.26 33.65; 5.71 2.12 33.46; 1.15 4.72 32.61; 1.15 7.81 32.61; 4.01 3.67 32.00; 4.01 0.56 32.00; 2.80 6.26 31.16; 0.69 2.12 31.10; 0.00 0.03 30.81; 0.00 4.20 30.81; 5.07 6.26 30.52; 2.98 2.12 30.50; 1.77 4.72 29.63; 1.77 7.80 29.63; 4.66 3.67 28.98; 4.66 0.57 28.98; 0.09 6.26 28.11; 2.20 2.12 28.11; 2.89 0.04 27.81; 2.89 4.19 27.81; 3.59 6.26 27.49; 5.70 2.12 27.50; 1.12 4.71 26.63; 1.12 7.82 26.63; 4.01 3.67 25.98; 4.01 0.56 25.98; 2.81 6.26 25.10; 0.69 2.12 25.10; 0.00 0.04 24.80; 0.00 4.19 24.80; 5.09 6.26 24.50; 2.97 2.12 24.49; 1.77 4.71 23.62; 1.77 7.82 23.62; 4.66 3.67 22.97; 4.66 0.56 22.97; 0.09 6.26 22.10; 2.20 2.12 22.10; 2.89 0.05 21.79; 2.89 4.19 21.79; 3.58 6.26 21.48; 5.70 2.12 21.48; 1.12 4.71 20.61; 1.12 7.81 20.61; 4.01 3.66 19.96; 4.01 0.57 19.96; 2.80 6.26 19.09; 0.71 2.12 19.08; 0.01 0.05 18.79; 0.00 4.18 18.79; 5.09 6.27 18.49; 2.99 2.12 18.45; 1.77 4.71 17.60; 1.77 7.83 17.60; 4.63 3.66 16.98; 4.63 0.57 16.98; 0.07 6.27 16.13; 2.21 2.12 15.99; 2.90 0.04 15.75; 2.90 4.19 15.75; 3.59 6.26 15.44; 5.65 2.12 15.44; 1.05 4.67 14.67; 1.08 7.85 14.65; 4.09 3.64 13.97; 4.10 0.59 13.96; 2.93 6.27 12.98; 0.54 2.12 12.97; 0.14 16.54 12.83; 0.13 4.29 12.84; 5.16 6.27 12.44; 2.83 2.12 12.54; 2.06 4.36 11.97; 2.11 8.19 11.97; 3.69 12.35 37.64; 3.69 8.48 37.65; 2.97 14.56 37.00; 0.61 10.41 37.17; 5.63 8.44 36.76; 5.63 12.38 36.76; 5.28 14.56 36.66; 2.85 10.41 36.66; 1.67 13.02 35.61; 1.67 16.09 35.61; 4.71 12.00 34.93; 4.71 8.82 34.93; 0.14 14.56 34.16; 2.19 10.41 34.17; 2.87 8.35 33.85; 2.87 12.47 33.85; 3.57 14.56 33.65; 5.71 10.41 33.46; 1.15 13.01 32.61; 1.15 16.10 32.61; 4.01 11.97 32.00; 4.01 8.85 32.00; 2.80 14.56 31.16; 0.69 10.41 31.10; 0.00 8.33 30.81; 0.00 12.50 30.81; 5.07 14.56 30.52; 2.98 10.41 30.50; 1.77 13.02 29.63; 1.77 16.10 29.63; 4.66 11.96 28.98; 4.66 8.86 28.98; 0.09 14.56 28.11; 2.20 10.41 28.11; 2.89 8.33 27.81; 2.89 12.49 27.81; 3.59 14.56 27.49; 5.70 10.41 27.50; 1.12 13.00 26.63; 1.12 16.11 26.63; 4.01 11.96 25.98; 4.01 8.86 25.98; 2.81 14.56 25.10; 0.69 10.41 25.10; 0.00 8.34 24.80; 0.00 12.49 24.80; 5.09 14.56 24.50; 2.97 10.41 24.49; 1.77 13.01 23.62; 1.77 16.11 23.62; 4.66 11.97 22.97; 4.66 8.86 22.97; 0.09 14.56 22.10; 2.20 10.41 22.10; 2.89 8.34 21.79; 2.89 12.48 21.79; 3.58 14.56 21.48; 5.70 10.41 21.49; 1.12 13.01 20.61; 1.12 16.11 20.61; 4.01 11.95 19.97; 4.01 8.88 19.97; 2.81 14.56 19.09; 0.71 10.41 19.08; 0.01 8.35 18.79; 0.01 12.48 18.79; 5.09 14.56 18.49; 2.99 10.41 18.45; 1.78 13.00 17.60; 1.77 16.11 17.60; 4.64 11.96 16.99; 4.63 8.87 16.99; 0.08 14.55 16.13; 2.23 10.41 15.94; 2.91 8.32 15.76; 2.91 12.50 15.76; 3.59 14.57 15.44; 5.65 10.41 15.44; 1.09 12.97 14.65; 1.06 16.15 14.67; 4.14 11.96 14.00; 4.13 8.87 14.00; 2.94 14.56 12.98; 0.52 10.41 12.95; 0.15 8.25 12.82; 0.16 12.58 12.82; 5.18 14.56 12.44; 2.84 10.41 12.64; 2.13 12.63 11.97; 2.09 16.47 11.96; 0.56 15.62 6.05; 1.53 0.71 7.68; 0.54 15.67 9.36; 0.58 2.36 6.00; 1.54 4.02 7.66; 0.57 2.38 9.33; 3.45 0.70 6.02; 4.44 2.37 7.64; 3.46 0.74 9.33; 0.58 5.69 6.01; 1.52 7.33 7.70; 0.57 5.66 9.33; 3.47 4.02 6.00; 4.43 5.68 7.66; 3.48 4.01 9.31; 0.55 9.01 6.06; 1.49 10.66 7.74; 0.53 8.97 9.37; 3.44 7.35 6.04; 4.40 8.98 7.71; 3.45 7.30 9.34; 0.54 12.32 6.08; 1.50 13.98 7.74; 0.52 12.33 9.39; 3.42 10.67 6.08; 4.39 12.33 7.73; 3.44 10.65 9.37; 3.42 13.97 6.07; 4.41 15.64 7.69; 3.43 14.01 9.38"}, "run_times": ["structure search with the learned potential PET-MAD and D3 (240 atoms): 455 s on 16 vCPUs (AMD EPYC).", "r²SCAN+rVV10 relaxation of the stack in our DFT code, with no result: 1,666 s on 32 vCPUs (AMD EPYC).", "r²SCAN+rVV10 relaxation of the stack in our DFT code (210 atoms): 2,759 s on 60 vCPUs (Intel Xeon).", "r²SCAN+rVV10 gating of the stack with frozen ions in our DFT code (210 atoms): 1,992 s on 60 vCPUs (Intel Xeon).", "r²SCAN+rVV10 gating of the stack in our DFT code, with no result: 4,122 s on 60 vCPUs (Intel Xeon).", "r²SCAN+rVV10 dielectric response of the bulk crystal in our DFT code (20 atoms): 229 s on 16 vCPUs (AMD EPYC)."]}